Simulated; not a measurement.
{"formula": "WRu5Si4", "space_group": "P4/mmm", "property": "Mössbauer parameters", "of": {"nucleus": "99Ru"}, "method": {"name": "r²SCAN", "program": "dft", "known_error": "In our tests its isomer shifts missed 11 measured ones by 0.06 mm/s on average, of a range of 1.9."}, "notes": ["The parameters are for atoms at rest. Velocities are for the γ ray of 89.4 keV. The coupling is eQVzz, for the excited level's tabulated quadrupole moment Q of +231 mb (Stone, IAEA, INDC(NDS)-0833, 2021). A site's number counts its element's sites in the structure's order.", "The isomer shift is against Ru metal, from the density at the nucleus by a straight line that is fitted to the measured shifts of 11 sites. Four of those are complex ions, which we calculated in salts of our own choice. We haven't compared this nucleus's calculated couplings with measured ones.", "Spin–orbit coupling is left out, which can move the gradients at and beside W. In our tests it moved some heavy elements' by next to nothing, and Bi's in Bi₂Se₃ by over half."], "values": {"sites": {"Ru1": {"isomer_shift_mm_per_s": -0.42, "quadrupole_coupling_mm_per_s": 0.06, "Vzz_1e21_V_per_m2": 0.79, "asymmetry": 0, "Vzz_axis": "along c"}, "Ru2": {"isomer_shift_mm_per_s": -0.2, "quadrupole_coupling_mm_per_s": -0.04, "Vzz_1e21_V_per_m2": -0.57, "asymmetry": 0, "Vzz_axis": "along c"}, "Ru3": {"isomer_shift_mm_per_s": -0.44, "quadrupole_coupling_mm_per_s": 0.02, "Vzz_1e21_V_per_m2": 0.32, "asymmetry": 0, "Vzz_axis": "along c"}}, "mean_isomer_shift_mm_per_s": -0.34}, "structure": {"cell": {"a": 2.882, "c": 15.391}, "sites": [["W", "1a", 0, 0, 0], ["Ru", "1d", 0.5, 0.5, 0.5], ["Ru", "2h", 0.5, 0.5, 0.1224], ["Ru", "2h", 0.5, 0.5, 0.3111], ["Si", "2g", 0, 0, 0.2109], ["Si", "2g", 0, 0, 0.4041]], "relaxed_in": "r²SCAN", "starting_structure": "a calculated one from the Alexandria database"}, "ground_state": {"method": "r²SCAN", "program": "dft", "energy_above_hull_meV_per_atom": 2, "magnetic_order": "none"}, "notes_on_the_results": {"notes": ["At Ru1, a coarser mesh of k-points changes the quadrupole coupling by 0.01 mm/s.", "By Löwdin's projections, Ru1's d orbitals hold 7.59 electrons, and dxy + dx²−y² − (dxz + dyz)/2 − dz² is +0.03, with z along the axis of Vzz; Ru2's d orbitals hold 7.47 electrons, and dxy + dx²−y² − (dxz + dyz)/2 − dz² is −0.02, with z along the axis of Vzz; Ru3's d orbitals hold 7.60 electrons, and dxy + dx²−y² − (dxz + dyz)/2 − dz² is +0.02, with z along the axis of Vzz. These counts move charge from anions to cations, so they compare only between sites with like neighbours, and to about 0.03 electron. A positive imbalance makes Vzz more positive, but uneven p orbitals, which aren't counted, often outweigh it."]}, "run_times": {"this_property": ["r²SCAN single point with electric field gradients (10 atoms, 3,136 k-points): 18 s on 16 vCPUs (AMD EPYC).", "r²SCAN single point with electric field gradients (10 atoms, 1,452 k-points): 25 s on 4 vCPUs (AMD EPYC).", "r²SCAN single point (10 atoms, 676 k-points): 21 s on 4 vCPUs (AMD EPYC).", "Together these used 7.9 vCPU-minutes."]}}